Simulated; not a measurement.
{"formula": "VP2S6", "space_group": "P1", "property": "band gap and magnetic moments under pressure", "method": {"name": "r²SCAN+rVV10, from cells of slightly less and more volume with the shape and atoms relaxed, at 0 K", "program": "dft", "known_error": "In our tests of r²SCAN on nine mostly stiff crystals without moments, the gap's dE/d ln V was on average 1.0 eV from the measured one and its dE/dP 7 meV per GPa, though a soft crystal's error per GPa can be many times that, and those tests say nothing of a magnet's slopes."}, "notes": ["Its molecules, chains or layers are only weakly bound to one another, so the modulus, and any slope per GPa, is rough.", "The remaining notes are on the crystal's structure and ground state.", "Without a U, the gap in r²SCAN+rVV10 of a compound with moments on an open d shell can be several times too narrow.", "r²SCAN+rVV10 can choose the wrong magnetic order, or give one to a crystal that really has none."], "caution": "Some of these results are doubtful; see the notes after them.", "values": {"gap_slope_with_pressure_meV_per_GPa": -46.4, "gap_slope_with_log_volume_eV": 0.97, "least_direct_gap_slope_with_log_volume_eV": 0.95, "log_moment_slope_with_log_volume": 0.13, "hydrostatic_bulk_modulus_GPa": 21.0}, "structure": {"cell": {"a": 5.891, "b": 5.93, "c": 7.114, "alpha": 66.01, "beta": 66.42, "gamma": 60.23}, "sites": [["V", "1a", 0, 0, 0], ["P", "1a", 0.6257, 0.5886, 0.1708], ["P", "1a", 0.7286, 0.7024, 0.8281], ["S", "1a", 0.0743, 0.3784, 0.7511], ["S", "1a", 0.2483, 0.8756, 0.2486], ["S", "1a", 0.4088, 0.7568, 0.7513], ["S", "1a", 0.6279, 0.2146, 0.2486], ["S", "1a", 0.7944, 0.0403, 0.7505], ["S", "1a", 0.9165, 0.5908, 0.2485]], "relaxed_in": "r²SCAN+rVV10", "starting_structure": "a calculated one from the Alexandria database"}, "ground_state": {"method": "r²SCAN+rVV10", "program": "dft", "energy_above_hull_meV_per_atom": 35, "band_gap_eV": 0.38, "magnetic_order": "ferromagnetic", "kind_of_order_is_decided_in_this_method": false}, "notes_on_the_results": {"notes": ["With 1% less and more volume (steps of 0.01 in ln V), and the shape and atoms relaxed, in the same magnetic order, the pressure changes by +0.22 and −0.20 GPa, which is a bulk modulus of 21.0 GPa. Each 1% of volume changes a by 0.17%, b by 0.17% and c by 0.53%, and the angles too.", "The r²SCAN+rVV10 gap changes by −10 meV when squeezed and by +10 meV when stretched, so dE/d ln V is 0.97 eV and dE/dP is −46.4 meV per GPa.", "The least direct gap changes by −10 meV when squeezed and by +9 meV when stretched, so its dE/d ln V is 0.95 eV and its dE/dP is −45.4 meV per GPa.", "The integral of the spin density's size, which is 0.20 μB per atom, changes by −0.12% when squeezed and by +0.14% when stretched, so d ln m/d ln V is 0.13. The net moment doesn't change.", "A slope of under 1 eV in the volume is within the method's error, so even its sign is unsure.", "The remaining notes are on the crystal's structure and ground state.", "The crystal's relaxation began in space group R3 with 9 atoms in the primitive cell, and didn't keep that symmetry."]}, "run_times": {"this_property": ["r²SCAN+rVV10 relaxation in a fixed cell, 9 runs (36 atoms, 60 k-points, spin-polarised): from 92 s (1 step) to 14 min (7 steps) on 16 vCPUs (AMD EPYC), summing to 57 min.", "r²SCAN+rVV10 single point, 3 runs (9 atoms, spin-polarised): from 18 s (240 k-points) to 20 s (245 k-points) on 16 vCPUs (AMD EPYC), summing to 57 s.", "r²SCAN+rVV10 single point with band energies, 3 runs (9 atoms, bands at 102 k-points, spin-polarised): from 25 s (240 k-points) to 29 s (245 k-points) on 16 vCPUs (AMD EPYC), summing to 80 s.", "Together these used 16 vCPU-hours."]}}